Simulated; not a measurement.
{"formula": "ScSnF5", "space_group": "C2/c", "property": "band gap under pressure", "method": {"name": "r²SCAN, from cells of slightly less and more volume with the shape and atoms relaxed, at 0 K", "program": "dft", "known_error": "In our tests of r²SCAN on nine mostly stiff crystals without moments, the gap's dE/d ln V was on average 1.0 eV from the measured one and its dE/dP 7 meV per GPa, though a soft crystal's error per GPa can be many times that."}, "notes": ["The slopes leave out spin–orbit coupling, which can change them.", "The remaining notes are on the crystal's structure and ground state.", "The gap of a halide in r²SCAN is typically 25 to 35% too narrow, by our tests."], "caution": "Some of these results are doubtful; see the notes after them.", "values": {"gap_slope_with_pressure_meV_per_GPa": null, "gap_slope_with_log_volume_eV": null, "least_direct_gap_slope_with_log_volume_eV": null, "hydrostatic_bulk_modulus_GPa": 13.6}, "structure": {"cell": {"a": 8.151, "b": 7.358, "c": 7.788, "beta": 105.13}, "sites": [["Sc", "4a", 0, 0, 0], ["Sn", "4e", 0, 0.5266, 0.25], ["F", "4e", 0, 0.0774, 0.25], ["F", "8f", 0.0662, 0.2558, 0.6008], ["F", "8f", 0.2442, 0.0683, 0.0531]], "relaxed_in": "r²SCAN", "starting_structure": "a calculated one from the Alexandria database"}, "ground_state": {"method": "r²SCAN", "program": "dft", "energy_above_hull_meV_per_atom": 35, "band_gap_eV": 4.02, "band_gap_with_spin_orbit_eV": 4.0, "magnetic_order": "none"}, "notes_on_the_results": {"notes": ["With 2% less and more volume (steps of 0.02 in ln V), and the shape and atoms relaxed, the pressure changes by +0.21 and −0.33 GPa, which is a bulk modulus of 13.6 GPa. Each 1% of volume changes a by 1.19%, b by −0.14% and c by 0.31%, and the angles too.", "The r²SCAN gap changes by +57 meV when squeezed and by −18 meV when stretched. Those make no single slope. The squeezed side alone gives a dE/d ln V of −2.85 eV and the stretched side −0.88, and neither counts as a result.", "The least direct gap changes by +65 meV when squeezed and by −27 meV when stretched. Those make no single slope. The squeezed side alone gives a dE/d ln V of −3.24 eV and the stretched side −1.33, and neither counts as a result.", "Its elastic constants didn't settle whether the structure is mechanically stable, and these results are for it with its symmetry kept.", "The remaining notes are on the crystal's structure and ground state.", "The crystal's relaxation moved far from the starting structure."]}, "run_times": {"this_property": ["r²SCAN relaxation in a fixed cell, 9 runs (14 atoms, 192 k-points): from 10 s (2 steps) to 25 s (5 steps) on 16 vCPUs (AMD EPYC), summing to 2.4 min.", "r²SCAN single point with band energies, 3 runs (14 atoms, 45 k-points, bands at 51 k-points): 17 to 18 s each on 4 vCPUs (AMD EPYC), summing to 52 s.", "Together these used 42 vCPU-minutes."]}}